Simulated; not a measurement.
{"formula": "Ba3NF3", "space_group": "P2_1/m", "property": "surface energy and band edges", "of": {"face": "(0 0 1)", "termination": "F, with Ba at 0.28 Å beneath it as cut"}, "method": {"name": "r²SCAN on a slab, with HSE06 for the band edges that are marked so", "program": "dft", "known_error": "In our tests on ten faces, ionisation energies were on average 0.4 eV off in HSE06 and 0.8 in r²SCAN, and up to 1.1 and 1.7 too low (MgO), and seven faces' affinities 0.3 and 0.4 eV off on average, and up to 0.9 and 1.2; the surface energy is untested."}, "notes": ["The band edges are the crystal's own, and leave out the face's states in the gap.", "The cut breaks 6.5 Ba–F (2.70 Å) and 6.5 Ba–N (3.00 Å) bonds per nm², for the two new faces together.", "The slab is bare and stoichiometric. A learned potential (PET-OMat) chose its cut and starting positions, from which r²SCAN relaxed it, with its middle held. A reconstruction may have been missed.", "The remaining notes are on the crystal's structure and ground state.", "The gap in r²SCAN is typically 20 to 30% too narrow, by our tests."], "caution": "Some of these results are doubtful; see the notes after them.", "structure": {"cell": {"a": 7.602, "b": 4.052, "c": 10.602, "beta": 102.14}, "sites": [["Ba", "2e", 0.0831, 0.25, 0.3677], ["Ba", "2e", 0.2247, 0.25, 0.9244], ["Ba", "2e", 0.5933, 0.25, 0.3453], ["N", "2e", 0.1675, 0.25, 0.657], ["F", "2e", 0.0103, 0.25, 0.108], ["F", "2e", 0.5544, 0.25, 0.0977], ["F", "2e", 0.6478, 0.25, 0.6053]], "relaxed_in": "r²SCAN", "starting_structure": "a calculated one from the Alexandria database", "slab": {"atoms": 42, "thickness_A": 31.1, "surface_cell": {"a": 4.05, "b": 7.6, "gamma": 90.0}}}, "values": {"surface_energy_J_per_m2": 0.36, "ionisation_energy_eV": 1.86, "electron_affinity_eV": 0.31, "ionisation_energy_hse06_eV": 2.26, "electron_affinity_hse06_eV": -0.01, "gap_at_face_eV": 0.99, "empty_surface_states_below_conduction_bottom_eV": 0.56, "tensile_surface_stress_averaged_over_directions_N_per_m": 1.2, "outer_atoms_move_out_from_slab_middle_A": {"F": -0.16}}, "ground_state": {"method": "r²SCAN", "program": "dft", "energy_above_hull_meV_per_atom": 41, "magnetic_order": "none"}, "notes_on_the_results": {"notes": ["The lowest of the face's empty states lies only 0.87 eV under the vacuum level, and so may reach well outside the face.", "Another cut of this face gives 0.33 J/m²."]}, "run_times": {"this_property": ["The learned potential PET-OMat, first guess at the structure, which DFT may not use (14 atoms): 12 s on 4 vCPUs (AMD EPYC).", "The learned potential PET-OMat, screening and relaxations of candidate slabs, 3 runs (at most 128 atoms): from 44 s (1 face) to 9.4 min (18 faces) on 16 vCPUs, summing to 11 min.", "r²SCAN relaxation in a fixed cell, 8 runs (cell with vacuum): from 12 s (28 atoms, 12 k-points, 4 steps) to 38 s (42 atoms, 8 k-points, 5 steps) on 16 vCPUs, summing to 2.9 min.", "r²SCAN single point, 11 runs: from 14 s (14 atoms, 45 k-points) to 49 s (28 atoms, 10 k-points, cell with vacuum) on 4 vCPUs (Intel Xeon), summing to 5.5 min.", "r²SCAN single point, 5 runs (cell with vacuum): from 15 s (42 atoms, 10 k-points) to 70 s (42 atoms, 28 k-points) on 16 vCPUs, summing to 3.1 min.", "r²SCAN single point with band energies, 4 runs (42 atoms, cell with vacuum): from 32 s (10 k-points, bands at 21 k-points) to 80 s (15 k-points, bands at 26 k-points) on 16 vCPUs, summing to 3.4 min.", "r²SCAN single point with band energies, 2 runs (14 atoms, 30 k-points, bands at 1 k-point): 9 s each on 4 vCPUs (Intel Xeon).", "HSE06 single point with band energies (14 atoms, 30 k-points, bands at 5 k-points): 13 s on 16 vCPUs (AMD EPYC).", "HSE06 single point, 4 runs (28 atoms, cell with vacuum): from 18 s (6 k-points) to 33 s (12 k-points) on 16 vCPUs (AMD EPYC), summing to 1.7 min.", "Together these used 6.5 vCPU-hours.", "These runs were for 4 cuts of its faces together."]}}